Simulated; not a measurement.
{"formula": "Zn2WMoN4", "space_group": "P-6m2", "property": "Pockels effect", "method": {"name": "r²SCAN perturbation theory for χ⁽²⁾, the Raman tensors, the Born charges and the vibrations at Γ, in a clamped cell at 0 K and at low optical frequency", "program": "The DFT code, with our own scripts for combining those by Veithen, Gonze and Ghosez's formula", "known_error": "In our tests on three crystals whose gaps in r²SCAN are under 1.5 eV, CdSe's r was 0.9 times the measured one, GaAs's 1.4 times, and CuCl's had the wrong sign."}, "notes": ["r is in Voigt's notation, with x along a and z along c. Symmetry gives the entries that aren't listed, and all change sign in the inverted crystal.", "Each largest value is over all polarisations of the light and directions of the field. The field's sense, which isn't given, is the one that makes r positive, and its parts' signs follow that.", "A field E changes the refractive index n by −n³rE/2.", "The values leave out spin–orbit coupling."], "caution": "The crystal's structure or ground state is in some doubt; see the notes after the results.", "structure": {"cell": {"a": 2.904, "c": 10.731}, "sites": [["Zn", "2g", 0, 0, 0.2511], ["W", "1c", "1/3", "2/3", 0], ["Mo", "1f", "2/3", "1/3", 0.5], ["N", "2h", "1/3", "2/3", 0.3797], ["N", "2i", "2/3", "1/3", 0.1209]], "relaxed_in": "r²SCAN", "starting_structure": "a calculated one from the Open Quantum Materials Database"}, "values": {"largest_r_pm_per_V": 0.11, "largest_n3r_pm_per_V": 6.1, "largest_n3r_over_the_permittivity_along_the_field_pm_per_V": 0.17, "of_the_largest_r": {"light_polarised": "along a", "field": "at θ = 90° from z and φ = 90° from x", "electrons_part_pm_per_V": 0.13, "ions_part_pm_per_V": -0.02, "clamped_permittivity_along_the_field": 36.1, "vibrations_that_give_most": [{"frequency_cm-1": 524, "part_pm_per_V": 0.28, "kinetic_energy": "79% on N and 20% on Mo"}, {"frequency_cm-1": 501, "part_pm_per_V": -0.26, "kinetic_energy": "87% on N and 12% on W"}, {"frequency_cm-1": 97, "part_pm_per_V": -0.08, "kinetic_energy": "64% on Zn and 26% on Mo"}]}, "r_pm_per_V": {"r22": 0.11}, "electrons_parts_pm_per_V": {"r22": 0.13}, "ions_parts_pm_per_V": {"r22": -0.02}, "refractive_indices_for_light_polarised": {"across c": 3.817, "along c": 3.007}}, "ground_state": {"method": "r²SCAN", "program": "dft", "energy_above_hull_meV_per_atom": 51, "magnetic_order": "none"}, "notes_on_the_results": {"notes": ["The electrons' response keeps r²SCAN's own gap, which is about 0.5 eV on its k-mesh, though a mesh can miss the band edges. The cell is clamped, as above its acoustic resonances, so the part that a piezoelectric strain adds is left out.", "The product n³r is largest for about the same light and field as r.", "The ratio of n³r to the clamped permittivity along the field is largest for about the same light and field as r.", "The remaining notes are on the crystal's structure and ground state.", "In r²SCAN, a gap as narrow as this crystal's is often half the real one, or less."]}, "run_times": {"this_property": ["r²SCAN DFPT Raman tensors and χ⁽²⁾ with their ground state (8 atoms, 192 k-points, 363-point k-mesh for the density and further k-points of its own for the field's response): 50 s on 16 vCPUs (Intel Xeon).", "r²SCAN DFPT Γ-point phonons, permittivity and Born charges with their ground state (8 atoms, 243 k-points, further k-points of its own for the field's response): 23 s on 16 vCPUs (Intel Xeon).", "Together these used 19 vCPU-minutes."]}}